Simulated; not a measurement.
{"formula": "Nb(S2)(P2S6)", "space_group": "Cmce", "property": "surface energy and band edges", "of": {"face": "(1 1 1)", "termination": "S, with 2 S at 0.54 Å beneath it as cut"}, "method": {"name": "r²SCAN+rVV10 on a slab, with HSE06 for the band edges that are marked so", "program": "dft", "known_error": "In our tests on ten faces, ionisation energies were on average 0.4 eV off in HSE06 and 0.8 in r²SCAN, and up to 1.1 and 1.7 too low (MgO), and seven faces' affinities 0.3 and 0.4 eV off on average, and up to 0.9 and 1.2; the surface energy is untested."}, "notes": ["Layers, chains or molecules can stay where the learned potential left them, with forces under the limit, so the outer atoms' moves are unsure.", "The cut parts a slightly buckled plane of atoms, and a face that ends in the whole plane can have very different values.", "The cut breaks 2.5 P–S (2.10 to 2.14 Å) bonds per nm², for the two new faces together.", "The slab is bare and stoichiometric. A learned potential (PET-OMat) chose its cut and starting positions, from which r²SCAN+rVV10 relaxed it, with its middle held. A reconstruction may have been missed.", "The remaining notes are on the crystal's structure and ground state.", "A real form can lie above another if it is made at high pressure or temperature. DFT can also misrank two forms, as r²SCAN puts rutile above anatase, and hcp Co above bcc.", "The gap in r²SCAN+rVV10 is typically 20 to 30% too narrow, by our tests."], "caution": "Some of these results are doubtful; see the notes after them.", "structure": {"cell": {"a": 20.206, "b": 11.619, "c": 9.576}, "sites": [["Nb", "8d", 0.0705, 0, 0], ["P", "16g", 0.1889, 0.1862, 0.0162], ["S", "8f", 0, 0.014, 0.7845], ["S", "8f", 0, 0.143, 0.1253], ["S", "16g", 0.113, 0.1896, 0.8822], ["S", "16g", 0.1668, 0.0754, 0.1673], ["S", "16g", 0.2178, 0.1476, 0.5778]], "relaxed_in": "r²SCAN+rVV10", "starting_structure": "a measured one from the Crystallography Open Database", "slab": {"atoms": 132, "thickness_A": 20.8, "surface_cell": {"a": 11.65, "b": 15.08, "gamma": 112.9}}}, "values": {"surface_energy_J_per_m2": 0.18, "ionisation_energy_eV": 5.72, "electron_affinity_eV": 4.17, "ionisation_energy_hse06_eV": 6.1, "electron_affinity_hse06_eV": 3.84, "gap_at_face_eV": 1.55, "tensile_surface_stress_averaged_over_directions_N_per_m": 0.0, "outer_atoms_move_out_from_slab_middle_A": {"S": 0.19}}, "ground_state": {"method": "r²SCAN+rVV10", "program": "dft", "energy_above_hull_meV_per_atom": 10, "magnetic_order": "none"}, "notes_on_the_results": {"notes": ["Relaxing moves S atoms by up to 1.8 Å, so the values are of a face that has rearranged, and may no longer end as it was cut.", "The remaining notes are on the crystal's structure and ground state.", "The crystal lies 10 meV per atom above another structure of this formula, a measured one (COD 1536801) in space group P-4n2."]}, "run_times": {"this_property": ["The learned potential PET-OMat, first guess at the structure, which DFT may not use (44 atoms): 10 s on 4 vCPUs (AMD EPYC).", "The learned potential PET-OMat, screening and relaxations of candidate slabs, 3 runs: from 2.6 min (at most 128 atoms, 1 face) to 12 min (at most 200 atoms, 7 faces) on 16 vCPUs (AMD EPYC), summing to 17 min.", "r²SCAN+rVV10 relaxation in a fixed cell, 4 runs (4 k-points, cell with vacuum): from 54 s (88 atoms, 5 steps) to 2.8 min (88 atoms, 9 steps) on 16 vCPUs (Intel Xeon), summing to 7.9 min.", "r²SCAN+rVV10 single point, 8 runs: from 8 s (44 atoms, 12 k-points) to 92 s (132 atoms, 4 k-points, cell with vacuum) on 16 vCPUs (Intel Xeon), summing to 5.8 min.", "r²SCAN+rVV10 single point with band energies, 4 runs: from 14 s (44 atoms, 8 k-points, bands at 1 k-point) to 4.1 min (132 atoms, 4 k-points, bands at 10 k-points, cell with vacuum) on 16 vCPUs (Intel Xeon), summing to 8.7 min.", "HSE06 single point with band energies (44 atoms, 6 k-points, bands at 3 k-points): 33 s on 32 vCPUs (AMD EPYC).", "HSE06 single point, 2 runs (88 atoms, cell with vacuum): 3.6 min (2 k-points) and 5.4 min (4 k-points) on 16 vCPUs (Intel Xeon).", "Together these used 13 vCPU-hours.", "These runs were for 2 cuts of its faces together."]}}